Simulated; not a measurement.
{"formula": "CaAlNbO5", "space_group": "C2/c", "property": "effective masses", "method": {"name": "r²SCAN without spin–orbit coupling or phonons, as the bare bands' conductivity masses, averaged over each edge's carriers at 300 K", "program": "The DFT code and BoltzTraP2 26.3.1", "known_error": "We have no test on bands as narrow as its holes', whose masses depend strongly on the functional, and whose real carriers often hop as small polarons, while in our tests the electrons' masses of 12 semiconductors were 8% off HSE06's."}, "notes": ["A carrier's mass is the harmonic mean over directions.", "The distance to the next band is the least at one k-point, among the states within 0.1 eV of the edge.", "Coordinates of k are in the reciprocal axes of the conventional cell.", "The remaining notes are on the crystal's structure and ground state.", "In a wide-gap oxide of Ti, V, Nb, Ta, Mo or W, the gap in r²SCAN is typically 0 to 15% below the measured edge of absorption, by our tests."], "structure": {"cell": {"a": 6.711, "b": 8.946, "c": 7.366, "beta": 114.4}, "sites": [["Ca", "4e", 0, 0.3324, 0.25], ["Al", "4e", 0, 0.6838, 0.25], ["Nb", "4a", 0, 0, 0], ["O", "4e", 0, 0.0742, 0.25], ["O", "8f", 0.1047, 0.2041, 0.6131], ["O", "8f", 0.1912, 0.4417, 0.9133]], "relaxed_in": "r²SCAN", "starting_structure": "a calculated one from the Alexandria database"}, "values": {"electron_mass_mₑ": 1.4, "electron_masses_by_direction_mₑ": {"at 9° from c": 0.61, "at 9° from the normal to the bc plane": 3.2, "along b": 5.3}, "electron_density_of_states_mass_mₑ": 2.0, "effective_density_of_conduction_states_at_300_K_per_cm3": 7.3e+19, "conduction_bottom_at": "Γ", "distance_to_the_next_conduction_band_eV": 0.03, "hole_mass_mₑ": 3.2, "hole_masses_by_direction_mₑ": {"at 6° from the normal to the bc plane": 2.3, "at 6° from c": 2.7, "along b": 7.3}, "hole_density_of_states_mass_mₑ": 5.2, "effective_density_of_valence_states_at_300_K_per_cm3": 3e+20, "valence_top_at": "near k = (0.31, 0, −0.17)", "distance_to_the_next_valence_band_eV": 0.11}, "ground_state": {"method": "r²SCAN", "program": "dft", "energy_above_hull_meV_per_atom": 23, "magnetic_order": "none"}, "run_times": {"this_property": ["r²SCAN single point with band energies, 5 runs (16 atoms, 48 k-points): from 9 s (bands at 86 k-points) to 19 s (bands at 255 k-points) on 16 vCPUs (AMD EPYC), summing to 70 s.", "r²SCAN single point with band energies (16 atoms, 48 k-points, bands at 1 k-point): 9 s on 4 vCPUs (AMD EPYC).", "BoltzTraP2, band interpolation and Boltzmann transport (16 atoms, 6 bands, 598 irreducible k-points): 7 s on 4 vCPUs (AMD EPYC).", "Together these used 20 vCPU-minutes."]}}